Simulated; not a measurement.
{"formula": "BaCoO3", "space_group": "P6_3/mmc", "property": "surface energy and band edges", "of": {"face": "(1 1 -2 0)", "termination": "O, with BaCoO at 1.25 Å beneath it as cut"}, "method": {"name": "r²SCAN+U (U = 2.3 eV on Co) on a slab", "program": "dft"}, "notes": ["The cut breaks 34.3 Ba–O (2.84 to 3.00 Å) bonds per nm², for the two new faces together.", "In the slab, the orbitals that have a U started from the crystal's own filling. The free atoms were slightly shaken. The outer ions' other fillings weren't searched, and one may lie lower.", "The slab is bare and stoichiometric. A learned potential (PET-OMat) chose its cut and starting positions, from which r²SCAN+U relaxed it.", "The remaining notes are on the crystal's structure and ground state.", "In our tests on oxides, the gap in r²SCAN with a U missed measured ones by 0.5 eV on average, and was about as often too wide as too narrow.", "r²SCAN+U can choose the wrong magnetic order, or give one to a crystal that really has none."], "caution": "Some of these results are doubtful; see the notes after them.", "structure": {"cell": {"a": 5.668, "c": 4.76}, "sites": [["Ba", "2c", "1/3", "2/3", 0.25], ["Co", "2a", 0, 0, 0], ["O", "6h", 0.8523, 0.7046, 0.25]], "relaxed_in": "r²SCAN+U (U = 2.3 eV on Co)", "starting_structure": "a calculated one from the Materials Project", "slab": {"atoms": 40, "thickness_A": 11.3, "surface_cell": {"a": 4.76, "b": 9.81, "gamma": 90.0}}}, "values": {"surface_energy_J_per_m2": null, "ionisation_energy_eV": null, "electron_affinity_eV": null}, "ground_state": {"method": "r²SCAN+U", "program": "dft", "energy_above_hull_meV_per_atom": 0, "magnetic_order": "ferromagnetic", "kind_of_order_is_decided_in_this_method": false}, "notes_on_the_results": {"notes": ["The slab, or the cell that it's set against, may not have kept the crystal's state of spins and orbitals. So its figures are unreliable, and none is given as a value.", "The remaining notes are on the crystal's structure and ground state.", "The magnetic order is undecided, since the lowest states are too close to rank with confidence.", "The gap depends on the order: in r²SCAN+U and on the same k-points, another state, with opposed spins and no net moment, has a gap that is 0.05 eV wider."], "on_the_method": {"known_error": "None applies, since it gives no value."}}, "run_times": {"this_property": ["The learned potential PET-OMat, first guess at the structure, which DFT may not use (10 atoms): 12 s on 4 vCPUs (AMD EPYC).", "The learned potential PET-OMat, screening and relaxations of candidate slabs, 3 runs (at most 96 atoms): from 75 s (1 face) to 2.5 min (12 faces) on 16 vCPUs, summing to 5.4 min.", "r²SCAN+U relaxation in a fixed cell, 8 runs (spin-polarised): from 22 s (10 atoms, 96 k-points, 5 steps) to 6.8 min (40 atoms, 8 k-points, cell with vacuum, 19 steps) on 16 vCPUs (AMD EPYC), summing to 19 min.", "r²SCAN+U single point, 4 runs (10 atoms, spin-polarised): from 19 s (135 k-points) to 34 s (96 k-points) on 4 vCPUs (AMD EPYC), summing to 1.8 min.", "r²SCAN+U single point, 6 runs (spin-polarised, cell with vacuum): from 43 s (30 atoms, 20 k-points) to 2.6 min (50 atoms, 12 k-points) on 16 vCPUs (AMD EPYC), summing to 9.4 min.", "r²SCAN+U single point with band energies (50 atoms, 12 k-points, bands at 29 k-points, spin-polarised, cell with vacuum): 3.0 min on 16 vCPUs (AMD EPYC).", "r²SCAN+U single point with band energies (10 atoms, 75 k-points, bands at 1 k-point, spin-polarised): 14 s on 4 vCPUs (AMD EPYC).", "HSE06 single point with band energies (10 atoms, 75 k-points, bands at 2 k-points, spin-polarised): 58 s on 16 vCPUs (AMD EPYC).", "Together these used 10 vCPU-hours.", "These runs were for 4 cuts of its faces together."]}}